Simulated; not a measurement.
{"formula": "Cu2ScS3", "space_group": "C2/m", "property": "Bader charges", "method": {"name": "r²SCAN, with Bader's analysis of the density", "program": "our DFT code", "known_error": "In our tests on over 100 crystals, our DFT code's and VASP's mean charges of an element differed by 0.01 e in the median, and by about 0.3 e at most, in perchlorates, where our DFT code's match a calculation with all the electrons."}, "notes": ["Sites are numbered by element in the order of the structure's list, and are given only where an element's atoms differ by 0.05 e or more.", "A Bader charge is not an oxidation state: in a salt it's usually smaller, and in an alloy it also counts how the atoms share the space.", "Our own script averages the atoms' charges, and gives any maximum of the density on a bond between two like atoms of a non-metal or metalloid to those atoms.", "Electrons between the atoms, as in an electride, count as an atom's unless the density has a maximum there."], "structure": {"cell": {"a": 18.622, "b": 3.682, "c": 6.506, "beta": 95.14}, "sites": [["Cu", "4i", 0.0412, 0, 0.1874], ["Cu", "4i", 0.2966, 0, 0.5554], ["Sc", "4i", 0.3446, 0, 0.9711], ["S", "4i", 0.0825, 0, 0.8567], ["S", "4i", 0.2431, 0, 0.2294], ["S", "4i", 0.4149, 0, 0.647]], "relaxed_in": "r²SCAN", "starting_structure": "a calculated one from the Alexandria database"}, "values": {"mean_charges_e": {"Cu": 0.56, "Sc": 1.81, "S": -0.97}, "charges_of_unlike_sites_e": {"Cu1": 0.6, "Cu2": 0.51, "S1": -1.02, "S2": -1.11, "S3": -0.79}, "mean_basin_volumes_Å3": {"Cu": 12.9, "Sc": 10.1, "S": 25.1}}, "ground_state": {"method": "r²SCAN", "program": "our DFT code", "energy_above_hull_meV_per_atom": 91, "magnetic_order": "none"}, "run_times": {"this_property": ["Our DFT code, r²SCAN single point with Bader charges (12 atoms, 392 k-points): 18 s on 16 vCPUs (Intel Xeon)."]}}